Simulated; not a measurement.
{"material": "amorphous SiO₂/largely crystalline HfO₂ with an oxide layer of 75% Na and 25% Ta", "family": "dipole layers between amorphous silica and largely crystalline hafnia", "design": {"dopant": "Na", "codopant": "Ta", "share": 25}, "added_cations_1e14_per_cm2": {"Na": 5.44, "Ta": 1.81}, "method": "Learned potentials made this structure. NEP89 quenched the two films, and PET-MAD relaxed them, and then, with every mass set to 25 u, melted the middle of the stack at 5000 K, held it at 3200 K for 4.5 ps, cooled it to 1400 K in 9 ps and then to 100 K, and relaxed it. r²SCAN at 500 eV (PAW, Γ point, dipole correction) then relaxed it for up to 12 steps, towards 0.12 eV/Å. Atoms tagged 0 stayed where the potentials put them, and those tagged 2 moved as one body. The undoped stacks' and crystalline oxides' values were calculated beforehand in the DFT code, with the same PAW files. A threshold shift is the vacuum step of a blank, which is the same stack with a layer of HfO₂, less this stack's.", "check_against_measurements": "This method missed its check: for six elements, differences between mean shifts were 0.32 V off, where 0.25 was allowed and predicting no change gives 0.44. That supports a large change's direction, and not its size. The other quantities are unchecked. No measured shift was compared for Na.", "limits": "There is no silicon channel, gate metal or fixed charge, and the layer was put at the interface by hand. The potentials have no explicit long-range electrostatics. PET-MAD's energies favour large dipoles more than r²SCAN's do, so it probably exaggerates differences between layers. The slab's free faces can set its gap. The melt's height is fixed by an assumed volume for each oxide, which the added thickness mostly repeats.", "note": "This is one small glass. Its step scatters from glass to glass by 0.6 to 1.2 V, depending on the layer, so only the mean of many is a prediction. A state's shares are as the DFT code divides it among the atoms, and another division would give other shares.", "zero_of_the_shifts": "The blank only adds HfO₂ to HfO₂, which should shift nothing, yet its vacuum step lies 0.26 ± 0.05 V from that of the stack with no layer, for an unknown cause. So the zero of these shifts is unsure by about that much, and those from the blank were mostly more negative than the measured ones.", "threshold_shift_of_all_cells_V": {"mean": -1.334, "standard_error": 0.088, "cells": 127, "mean_from_the_stack_with_no_layer": -1.066}, "r2SCAN": {"vacuum_step_hafnia_less_silica_eV": 0.846, "slab_gap_eV": 3.902, "highest_filled_state_shares": {"Si": 0.0, "O": 0.96, "Hf": 0.04, "Ta": 0.0, "Na": 0.0}, "lowest_empty_state_shares": {"Si": 0.08, "O": 0.51, "Hf": 0.09, "Ta": 0.13, "Na": 0.18}, "threshold_shift_V": -1.242, "largest_force_left_eV_per_angstrom": 0.086, "dopants": {"Na": {"effective_coordination_number": 4.08, "oxygen_bond_angstrom": 2.355, "share_of_its_oxygens_on_Si": 0.45, "share_of_its_oxygens_on_Hf": 0.59}, "Ta": {"effective_coordination_number": 4.84, "oxygen_bond_angstrom": 1.917, "share_of_its_oxygens_on_Si": 0.3, "share_of_its_oxygens_on_Hf": 0.5}}, "Si_O_Si_bridges": 44, "oxygens_on_one_Si": 8, "O_O_bonds": 0}, "structure_from_the_learned_potentials": {"cell_angstrom": [10.5, 10.5, 30.0], "elements": "Si O O Si Si Si Si O O Si Si O Si O O O O O O Si O O Si O O O O Si O Si O Si O O O O O O Si O O O Si O Si O Si Si O Si O Si Si O O Si O O O O O O O Si O Si O O O O O O O O O O Hf O O O O O O Hf Hf O Hf Hf Hf Hf O Hf O O Hf Hf Hf O O O O O O Hf Hf O O O O O O O Hf O O Hf O O O O O Hf O Hf O O O O O O O Hf O Hf O Hf Hf O O O Hf O Hf Hf Ta Na Ta O O O Na O O Na O Na Na O O Na", "tags": "1110011111001010100011011001101010001010101110000111001010011011011101011112112112111111121112112111212211211121221112212111221212211211211122111111111111111111", "positions_angstrom": [[9.724, 10.244, 14.126], [5.924, 9.094, 11.602], [1.132, 7.13, 13.379], [3.596, 3.694, 6.845], [5.059, 10.08, 8.665], [8.676, 4.401, 12.165], [3.813, 6.068, 11.005], [10.215, 10.072, 12.564], [0.808, 2.439, 14.566], [0.235, 6.592, 12.118], [6.963, 6.134, 8.432], [6.933, 4.547, 8.723], [9.86, 9.275, 11.196], [4.485, 0.013, 5.454], [4.719, 4.782, 10.772], [4.47, 0.942, 7.968], [3.215, 8.847, 12.327], [0.477, 1.61, 8.112], [4.698, 9.013, 7.517], [1.615, 8.083, 7.304], [0.458, 10.322, 15.126], [10.377, 5.875, 9.521], [4.222, 6.594, 6.798], [0.982, 5.184, 11.686], [8.362, 3.817, 10.71], [10.227, 4.294, 7.454], [6.672, 10.283, 8.831], [2.751, 7.58, 13.329], [4.492, 7.419, 10.48], [5.058, 1.201, 6.451], [7.289, 4.429, 13.014], [3.952, 9.093, 6.053], [10.082, 10.342, 9.981], [4.401, 7.62, 5.517], [2.312, 8.982, 6.094], [0.42, 6.954, 7.231], [9.716, 3.361, 12.808], [8.428, 6.353, 7.73], [4.373, 3.359, 9.956], [5.656, 6.439, 7.54], [0.266, 7.907, 11.149], [4.059, 3.789, 8.392], [4.378, 8.865, 11.179], [3.396, 2.517, 10.853], [7.289, 3.289, 9.622], [4.502, 2.638, 6.001], [7.608, 0.792, 7.932], [0.862, 3.185, 7.929], [8.03, 2.126, 8.804], [6.992, 7.875, 11.25], [0.394, 7.732, 16.157], [1.219, 5.18, 10.091], [9.959, 5.845, 7.97], [2.048, 3.235, 6.829], [8.362, 8.715, 11.288], [10.395, 0.1, 8.366], [6.992, 7.037, 9.832], [1.39, 3.783, 9.356], [3.802, 5.15, 6.196], [4.151, 9.937, 9.999], [3.112, 7.971, 14.838], [8.996, 0.065, 7.503], [2.628, 2.148, 17.764], [6.979, 5.874, 13.729], [0.916, 9.347, 8.104], [9.758, 2.684, 14.303], [5.893, 2.668, 10.166], [6.667, 6.897, 12.517], [6.688, 1.162, 6.616], [2.56, 6.014, 9.989], [2.917, 7.122, 7.712], [9.237, 5.954, 12.211], [1.6, 0.828, 20.372], [7.133, 9.958, 18.278], [9.546, 10.267, 19.892], [6.873, 0.232, 24.546], [9.238, 3.802, 17.525], [8.959, 1.213, 14.134], [8.803, 6.008, 22.906], [1.598, 3.55, 19.932], [3.678, 5.172, 19.636], [10.067, 3.968, 22.164], [7.304, 2.887, 17.543], [7.311, 7.871, 18.523], [2.385, 4.132, 18.234], [6.11, 3.862, 20.055], [2.803, 0.374, 18.81], [5.7, 5.795, 19.957], [0.233, 2.309, 21.029], [5.4, 5.808, 23.415], [9.245, 7.556, 20.73], [5.724, 2.381, 21.639], [5.134, 7.297, 18.569], [3.713, 9.399, 23.374], [5.856, 10.197, 19.872], [10.421, 5.91, 21.556], [7.739, 7.586, 22.199], [6.847, 1.504, 19.789], [9.164, 8.23, 17.854], [7.365, 5.939, 18.932], [6.785, 4.809, 24.389], [4.151, 2.302, 20.301], [0.505, 7.509, 22.669], [5.633, 9.85, 23.355], [3.158, 7.371, 19.236], [6.656, 8.384, 20.466], [7.547, 2.674, 22.456], [6.458, 6.008, 21.746], [9.611, 1.601, 17.044], [3.887, 10.058, 20.467], [2.125, 2.471, 22.29], [1.267, 7.959, 19.835], [2.877, 0.543, 22.118], [6.198, 7.879, 23.526], [0.742, 3.696, 17.112], [0.12, 6.948, 18.461], [4.526, 4.04, 17.346], [6.518, 0.264, 21.738], [4.759, 4.095, 22.392], [8.267, 6.323, 14.565], [3.646, 6.54, 23.917], [2.976, 4.02, 21.389], [5.7, 5.614, 14.724], [1.904, 9.174, 16.176], [8.682, 9.265, 22.817], [10.026, 0.8, 22.261], [9.477, 2.65, 19.438], [9.038, 2.395, 24.495], [2.003, 6.184, 17.892], [1.974, 5.634, 21.883], [4.593, 1.286, 22.942], [8.629, 0.904, 18.686], [8.808, 9.02, 14.643], [8.315, 0.924, 23.376], [3.152, 8.913, 17.831], [10.314, 9.279, 21.508], [8.439, 4.051, 23.59], [10.229, 5.394, 19.529], [1.141, 10.419, 17.692], [4.841, 0.747, 18.238], [2.596, 7.667, 22.673], [1.592, 9.598, 22.422], [5.602, 2.643, 18.569], [1.138, 1.577, 16.401], [8.902, 7.513, 15.928], [4.884, 7.434, 16.252], [4.675, 4.13, 15.445], [9.409, 5.794, 16.936], [8.997, 3.584, 15.391], [5.261, 2.507, 14.798], [1.371, 2.194, 11.691], [3.848, 7.363, 21.12], [2.982, 4.44, 15.054], [0.938, 5.399, 15.426], [3.471, 6.301, 12.59], [4.826, 0.5, 15.974], [7.402, 1.96, 15.535], [2.754, 0.406, 15.709], [7.093, 7.753, 16.489], [5.039, 2.241, 12.451]]}, "structure_after_r2SCAN": {"cell_angstrom": [10.5, 10.5, 30.0], "elements": "Si O O Si Si Si Si O O Si Si O Si O O O O O O Si O O Si O O O O Si O Si O Si O O O O O O Si O O O Si O Si O Si Si O Si O Si Si O O Si O O O O O O O Si O Si O O O O O O O O O O Hf O O O O O O Hf Hf O Hf Hf Hf Hf O Hf O O Hf Hf Hf O O O O O O Hf Hf O O O O O O O Hf O O Hf O O O O O Hf O Hf O O O O O O O Hf O Hf O Hf Hf O O O Hf O Hf Hf Ta Na Ta O O O Na O O Na O Na Na O O Na", "tags": "1110011111001010100011011001101010001010101110000111001010011011011101011112112112111111121112112111212211211121221112212111221212211211211122111111111111111111", "positions_angstrom": [[9.79, 10.276, 14.125], [5.943, 9.094, 11.594], [1.178, 7.156, 13.354], [3.596, 3.694, 6.845], [5.059, 10.08, 8.665], [8.715, 4.43, 12.154], [3.852, 6.151, 10.927], [10.226, 10.044, 12.566], [0.84, 2.506, 14.592], [0.269, 6.623, 12.099], [6.963, 6.134, 8.432], [6.933, 4.547, 8.723], [9.88, 9.282, 11.191], [4.485, 0.013, 5.454], [4.868, 4.967, 10.619], [4.47, 0.942, 7.968], [3.256, 8.898, 12.348], [0.477, 1.61, 8.112], [4.698, 9.013, 7.517], [1.615, 8.083, 7.304], [0.548, 10.369, 15.098], [10.391, 5.871, 9.518], [4.222, 6.594, 6.798], [1.025, 5.206, 11.69], [8.394, 3.817, 10.707], [10.227, 4.294, 7.454], [6.672, 10.283, 8.831], [2.793, 7.606, 13.307], [4.424, 7.539, 10.379], [5.058, 1.201, 6.451], [7.323, 4.46, 12.988], [3.952, 9.093, 6.053], [10.045, 10.32, 9.953], [4.401, 7.62, 5.517], [2.312, 8.982, 6.094], [0.42, 6.954, 7.231], [9.758, 3.435, 12.844], [8.428, 6.353, 7.73], [4.425, 3.489, 9.988], [5.656, 6.439, 7.54], [0.309, 7.926, 11.12], [4.059, 3.789, 8.392], [4.388, 8.93, 11.178], [3.468, 2.814, 11.034], [7.312, 3.3, 9.629], [4.502, 2.638, 6.001], [7.608, 0.792, 7.932], [0.862, 3.185, 7.929], [8.03, 2.126, 8.804], [7.014, 7.874, 11.25], [0.456, 7.801, 16.162], [1.231, 5.166, 10.091], [9.959, 5.845, 7.97], [2.048, 3.235, 6.829], [8.387, 8.696, 11.275], [10.395, 0.1, 8.366], [6.978, 7.044, 9.823], [1.39, 3.783, 9.356], [3.802, 5.15, 6.196], [4.183, 10.034, 10.025], [3.154, 7.945, 14.828], [8.996, 0.065, 7.503], [2.667, 2.176, 17.81], [7.024, 5.892, 13.732], [0.916, 9.347, 8.104], [9.784, 2.724, 14.316], [5.905, 2.703, 10.173], [6.678, 6.91, 12.519], [6.688, 1.162, 6.616], [2.574, 5.991, 9.961], [2.917, 7.122, 7.712], [9.273, 5.984, 12.16], [1.703, 0.865, 20.378], [7.201, 10.028, 18.277], [9.632, 10.319, 19.903], [7.003, 0.274, 24.549], [9.31, 3.854, 17.525], [9.022, 1.243, 14.128], [8.933, 6.051, 22.908], [1.692, 3.593, 19.97], [3.772, 5.2, 19.602], [10.197, 4.01, 22.167], [7.371, 2.965, 17.561], [7.304, 7.936, 18.45], [2.438, 4.16, 18.272], [6.185, 3.939, 20.04], [2.884, 0.4, 18.814], [5.797, 5.869, 19.979], [0.342, 2.356, 21.04], [5.531, 5.851, 23.418], [9.392, 7.598, 20.741], [5.855, 2.438, 21.643], [5.199, 7.318, 18.522], [3.844, 9.442, 23.376], [5.948, 10.249, 19.896], [10.55, 5.95, 21.575], [7.87, 7.629, 22.202], [6.918, 1.577, 19.795], [9.185, 8.246, 17.83], [7.466, 6.036, 18.955], [6.915, 4.852, 24.392], [4.255, 2.364, 20.324], [0.635, 7.552, 22.672], [5.763, 9.893, 23.358], [3.232, 7.374, 19.208], [6.739, 8.423, 20.443], [7.677, 2.717, 22.459], [6.592, 6.053, 21.75], [9.673, 1.621, 17.044], [3.991, 10.106, 20.469], [2.255, 2.514, 22.293], [1.376, 8.015, 19.818], [3.007, 0.586, 22.121], [6.329, 7.921, 23.528], [0.817, 3.728, 17.102], [0.158, 7.012, 18.497], [4.53, 4.024, 17.251], [6.648, 0.306, 21.741], [4.889, 4.138, 22.395], [8.326, 6.35, 14.541], [3.777, 6.582, 23.92], [3.102, 4.055, 21.411], [5.753, 5.602, 14.724], [1.977, 9.223, 16.172], [8.812, 9.308, 22.82], [10.156, 0.842, 22.264], [9.576, 2.69, 19.443], [9.168, 2.438, 24.498], [2.05, 6.208, 17.875], [2.104, 5.677, 21.886], [4.724, 1.328, 22.945], [8.712, 0.958, 18.713], [8.858, 9.074, 14.672], [8.445, 0.967, 23.379], [3.228, 8.936, 17.816], [10.447, 9.333, 21.52], [8.569, 4.093, 23.593], [10.343, 5.429, 19.538], [1.211, 10.447, 17.68], [4.915, 0.805, 18.256], [2.727, 7.71, 22.676], [1.722, 9.641, 22.424], [5.666, 2.709, 18.572], [1.202, 1.617, 16.422], [8.97, 7.54, 15.915], [4.935, 7.39, 16.208], [4.749, 4.059, 15.357], [9.511, 5.834, 16.928], [9.018, 3.596, 15.417], [5.405, 2.456, 14.76], [1.973, 3.192, 12.715], [3.975, 7.382, 21.086], [3.091, 4.304, 14.771], [1.164, 5.557, 15.551], [3.516, 6.352, 12.519], [4.941, 0.443, 16.008], [7.511, 1.888, 15.633], [2.843, 0.461, 15.722], [7.136, 7.776, 16.432], [5.249, 2.128, 12.404]]}, "run_times": ["melt and quench of 2 cells with the learned potential PET-MAD, 64 runs (160 atoms): 1,994 to 6,026 s each on 4 vCPUs (AMD EPYC, Intel Xeon).", "r²SCAN relaxation, 127 runs (160 atoms): 106 to 1,113 s each on 16 vCPUs (AMD EPYC, Intel Xeon).", "HSE06 single point, 4 runs (160 atoms): 590 to 739 s each on 16 vCPUs (AMD EPYC, Intel Xeon)."]}